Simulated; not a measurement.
{"formula": "Pd7As2Se2", "space_group": "C2/m", "property": "electric field gradients and quadrupole couplings", "method": {"name": "r²SCAN", "program": "dft", "known_error": "In our tests on 74 crystals, 83 quadrupole couplings of various elements lay typically 10% from the measured ones, and within 25% four times in five, though small ones can be far off."}, "notes": ["The gradients are for atoms at rest. Vzz is the tensor's principal value of largest size. A coupling is the size of eQVzz/h, for the isotope's tabulated quadrupole moment Q (Stone, IAEA, INDC(NDS)-0833, 2021). A site's number counts its element's sites in the structure's order."], "caution": "Some of these results are doubtful; see the notes after them.", "structure": {"cell": {"a": 7.563, "b": 9.887, "c": 5.518, "beta": 111.94}, "sites": [["Pd", "2a", 0, 0, 0], ["Pd", "4i", 0.4094, 0, 0.2099], ["Pd", "8j", 0.1782, 0.2594, 0.2035], ["As", "4h", 0, 0.3054, 0.5], ["Se", "4i", 0.1945, 0, 0.7447]], "relaxed_in": "r²SCAN", "starting_structure": "a calculated one from the Alexandria database"}, "values": {"sites": {"Pd1": {"Vzz_1e21_V_per_m2": null}, "Pd2": {"Vzz_1e21_V_per_m2": null}, "Pd3": {"Vzz_1e21_V_per_m2": null}, "As": {"Vzz_1e21_V_per_m2": 2.34, "asymmetry": 0.82, "Vzz_axis": "along c", "isotope": "75As", "quadrupole_coupling_size_MHz": 17.6, "highest_NQR_line_MHz": 9.75}, "Se": {"Vzz_1e21_V_per_m2": -18.0, "asymmetry": 0.46}}}, "ground_state": {"method": "r²SCAN", "program": "dft", "energy_above_hull_meV_per_atom": 108, "magnetic_order": "none"}, "notes_on_the_results": {"notes": ["In 10²¹ V/m², Vzz comes out as −5.04 (asymmetry 0.12) at Pd1, −6.65 (asymmetry 0.76) at Pd2 and +3.34 (asymmetry 0.30) at Pd3. That isn't given as a value, since it's what is left of large parts that cancel, on which our codes have disagreed.", "By Löwdin's projections, As's p orbital along the axis of Vzz holds 1.13 electrons, and the two across it 1.13 each on average. These counts move charge from anions to cations, so they compare only between sites with like neighbours, and to about 0.03 electron. In our tests an imbalance of under 0.2 electron followed the gradient poorly.", "At Se, a coarser mesh of k-points may change the gradient by up to a quarter, or by 0.04 × 10²¹ V/m² where it is small.", "Where the asymmetry is near 1, Vzz's sign and axis say little."]}, "run_times": {"this_property": ["r²SCAN single point with electric field gradients, 2 runs (11 atoms): 20 s (490 k-points) and 27 s (1,053 k-points) on 16 vCPUs.", "r²SCAN single point (11 atoms, 490 k-points): 13 s on 16 vCPUs (AMD EPYC).", "Together these used 16 vCPU-minutes."]}}